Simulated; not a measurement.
{"film": "amorphous In–Ga–Zn oxide (In:Ga:Zn = 3:1:2)", "defect": "an oxygen vacancy", "method": "Plane-wave PAW DFT in VASP 6.6.1, with the potentials In_d, Ga_d_GW, Zn, O and H, at 450 eV, in a periodic amorphous cell of about 72 metal atoms, made self-consistent at the one k-point (¼, ¼, ¼). Each run begins with a rough one in PBEsol, which in a charged cell gives a BRMIX warning, as it starts from neutral atoms. Every run is a single point at a structure that r²SCAN relaxed in our DFT code, in a cell that a learned potential had quenched. A defect's structure is a minimum from a search about one site. It needn't be the lowest there, nor its charge the stable one. The cell has one defect for about 100 O, and a uniform background cancels any charge. Its O are matched to the perfect film's by the least movement, which also names any vacant site, and a distance from the defect is from the nearest of that site and its H. The O K edge is the absorption of X-rays by one O's 1s electron, in the dipole approximation, as the mean of three polarisations. The cell is made self-consistent, without spin, with a whole 1s electron or half of one taken from that O and from the cell, in the meta-GGA r²SCAN or LAK. With that density held, the empty levels are found at four special k-points. A line's energy is its level, plus the cost in total energy of the whole hole in the same functional, plus one constant for each method, which puts crystalline ZnO's highest peak at 537.6 eV, the median of seven published spectra, which span 1.1 eV. Lines are Gaussians, 1 eV wide at half height, and there are no vibrations or excitations of a second electron. Everything is for 528 to 548 eV. The edge is where the cross-section first reaches 0.25 Mb, the mean energy is weighted by it, and a peak is a maximum that stands out by 3% of the highest. An initial-state shift is the depth of r²SCAN's 1s level with no hole, less the mean in the perfect cell. For that, the levels of the half of the atoms that lie furthest from the defect are aligned with the perfect cell's. The O is the hydroxyl's, or at a vacancy the one within 4 Å whose level the vacancy changes most, up or down. It's compared with the O at the same site of the perfect film. A film's spectrum would be the mean over all its O. In, Ga and Zn count as bonded to O within 2.65, 2.35 and 2.5 Å, and to H within 2.45, 2.2 and 2.25, and H to O within 1.3. Sites with no such form, which can be most of them, give no value. Two sites that lead to one form count once, and a quantity is over those that have it in all its methods.", "film's_making": "The film is modelled by 7 cubic, periodic and stoichiometric cells of 168 atoms, with no surface and no hydrogen of their own. A learned potential cooled each from a melt, at 10 K/ps from 1,900 to 700 K, at no pressure. 1 more of this film's cells was dropped for beginning to crystallise. r²SCAN relaxed the cells to zero pressure, though a cube keeps a shear stress of about 1 GPa, and aged them: it put a vacancy (neutral, and +2) or a proton at each O, or a hydride beside each metal atom, relaxed, undid that and relaxed again, and kept any form that was over 0.04 eV lower with no O–O or metal–metal bond. A wider search can still find lower ones. A sputtered or ALD film isn't made so, and its structure may differ.", "known_errors": "At three sites in r²SCAN with a whole hole, a 3×3×3 mesh in place of the four k-points changed the cross-section by 1% on average, and moved the edge and peaks by at most 0.1 eV, though a faint peak can come or go. No larger cell was tried, and no second code has repeated a spectrum.", "lab_check": "Six measured peaks of crystalline β-Ga₂O₃, In₂O₃ and Mg(OH)₂ were compared with our nearest ones. On the scale that we had fixed beforehand, from the highest peaks of ZnO and MgO, r²SCAN's with a whole hole were 1.0 eV off on average, or 30% of the peaks' spacing, which misses our bar of 15%. That matched different peaks of MgO, so after seeing the spectra we set the scale here on ZnO alone. On it the miss is 0.5 eV (15%) with a whole hole in either functional, which is no fresh test. Half a hole does as well on the oxides, but gives no separate first peak in the hydroxide. The heights weren't checked, and we found no measured spectrum of a film like these or of a defect.", "summary_of": "O K edges", "density_g/cm³": 6.19, "cells": 7, "the change from the perfect film in the edge of the most changed O within 4 Å at charge +2, in eV": {"values": 29, "how_many_of_those_are_of_a_form_that": {"lies over another that a wider search found at its site": 2, "leaves a lasting rearrangement of the film": 10, "relaxes to another structure in HSE06": 1}, "mean": {"r²SCAN, whole hole": -0.07, "r²SCAN, half a hole": -0.11, "LAK, whole hole": -0.12}, "standard_deviation": {"r²SCAN, half a hole": 0.47, "LAK, whole hole": 0.45}, "least": {"r²SCAN, whole hole": -1.44, "r²SCAN, half a hole": -1.53, "LAK, whole hole": -1.57}, "most": {"r²SCAN, whole hole": 0.62, "r²SCAN, half a hole": 0.65, "LAK, whole hole": 0.58}, "mean_by_the_atom's_neighbours,_or_for_a_hydroxyl's_H_by_its_O's": {"In2GaZn (6 values)": {"r²SCAN, whole hole": -0.1, "r²SCAN, half a hole": -0.13, "LAK, whole hole": -0.15}, "In2Zn2 (5 values)": {"r²SCAN, whole hole": -0.1, "r²SCAN, half a hole": -0.14}, "In3 (3 values)": {"r²SCAN, whole hole": -0.3, "r²SCAN, half a hole": -0.29, "LAK, whole hole": -0.37}, "InGaZn (3 values)": {"r²SCAN, whole hole": -0.35, "r²SCAN, half a hole": -0.48, "LAK, whole hole": -0.38}}}, "the change from the perfect film in the edge of the most changed O within 4 Å at charge 0, in eV": {"values": 24, "how_many_of_those_are_of_a_form_that": {"is shallow in r²SCAN, and may ionise in a larger cell": 8, "leaves a lasting rearrangement of the film": 6}, "mean": {"LAK, whole hole": -0.34}, "standard_deviation": {"r²SCAN, whole hole": 0.37, "r²SCAN, half a hole": 0.39, "LAK, whole hole": 0.37}, "mean_by_the_atom's_neighbours,_or_for_a_hydroxyl's_H_by_its_O's": {"In3Zn (5 values)": {"r²SCAN, whole hole": -0.19, "LAK, whole hole": -0.2}, "InGaZn2 (5 values)": {"r²SCAN, half a hole": -0.61, "LAK, whole hole": -0.44}}}, "the change from the perfect film in the mean energy of the most changed O within 4 Å at charge +2, in eV": {"values": 29, "how_many_of_those_are_of_a_form_that": {"lies over another that a wider search found at its site": 2, "leaves a lasting rearrangement of the film": 10, "relaxes to another structure in HSE06": 1}, "mean": {"r²SCAN, whole hole": -0.07, "r²SCAN, half a hole": -0.1, "LAK, whole hole": -0.08}, "standard_deviation": {"r²SCAN, whole hole": 0.28, "r²SCAN, half a hole": 0.28, "LAK, whole hole": 0.28}, "least": {"r²SCAN, whole hole": -0.9, "r²SCAN, half a hole": -0.85, "LAK, whole hole": -0.9}, "most": {"r²SCAN, whole hole": 0.61, "r²SCAN, half a hole": 0.58, "LAK, whole hole": 0.6}, "mean_by_the_atom's_neighbours,_or_for_a_hydroxyl's_H_by_its_O's": {"In2GaZn (6 values)": {"r²SCAN, whole hole": -0.15, "r²SCAN, half a hole": -0.22, "LAK, whole hole": -0.17}, "In2Zn2 (5 values)": {"r²SCAN, whole hole": -0.03, "r²SCAN, half a hole": -0.07, "LAK, whole hole": -0.05}, "In3 (3 values)": {"r²SCAN, whole hole": 0.06, "r²SCAN, half a hole": -0.02, "LAK, whole hole": 0.03}, "InGaZn (3 values)": {"r²SCAN, whole hole": -0.34, "LAK, whole hole": -0.35}}}, "the change from the perfect film in the mean energy of the most changed O within 4 Å at charge 0, in eV": {"values": 24, "how_many_of_those_are_of_a_form_that": {"is shallow in r²SCAN, and may ionise in a larger cell": 8, "leaves a lasting rearrangement of the film": 6}, "mean": {"r²SCAN, whole hole": -0.04, "r²SCAN, half a hole": -0.14, "LAK, whole hole": -0.04}, "standard_deviation": {"r²SCAN, whole hole": 0.21, "r²SCAN, half a hole": 0.22, "LAK, whole hole": 0.21}, "most": {"r²SCAN, whole hole": 0.33, "LAK, whole hole": 0.37}, "mean_by_the_atom's_neighbours,_or_for_a_hydroxyl's_H_by_its_O's": {"In3Zn (5 values)": {"r²SCAN, whole hole": 0.06, "r²SCAN, half a hole": -0.06, "LAK, whole hole": 0.06}, "InGaZn2 (5 values)": {"r²SCAN, whole hole": -0.09, "LAK, whole hole": -0.09}}}, "the edge of the most changed O within 4 Å at charge +2, in eV": {"values": 29, "how_many_of_those_are_of_a_form_that": {"lies over another that a wider search found at its site": 2, "leaves a lasting rearrangement of the film": 10, "relaxes to another structure in HSE06": 1}, "mean": {"r²SCAN, whole hole": 531.71, "r²SCAN, half a hole": 531.55, "LAK, whole hole": 531.62}, "standard_deviation": {"r²SCAN, whole hole": 0.52, "r²SCAN, half a hole": 0.56, "LAK, whole hole": 0.53}, "least": {"r²SCAN, whole hole": 530.54, "LAK, whole hole": 530.4}, "most": {"r²SCAN, whole hole": 532.68, "r²SCAN, half a hole": 532.66, "LAK, whole hole": 532.56}, "mean_by_the_atom's_neighbours,_or_for_a_hydroxyl's_H_by_its_O's": {"In2GaZn (6 values)": {"r²SCAN, whole hole": 531.95, "r²SCAN, half a hole": 531.81, "LAK, whole hole": 531.87}, "In2Zn2 (5 values)": {"r²SCAN, whole hole": 531.45, "r²SCAN, half a hole": 531.24, "LAK, whole hole": 531.34}, "In3 (3 values)": {"r²SCAN, whole hole": 530.73, "r²SCAN, half a hole": 530.51, "LAK, whole hole": 530.63}, "InGaZn (3 values)": {"r²SCAN, whole hole": 531.85, "r²SCAN, half a hole": 531.65, "LAK, whole hole": 531.75}}}, "the edge of the most changed O within 4 Å at charge 0, in eV": {"values": 24, "how_many_of_those_are_of_a_form_that": {"is shallow in r²SCAN, and may ionise in a larger cell": 8, "leaves a lasting rearrangement of the film": 6}, "mean": {"r²SCAN, whole hole": 531.59, "r²SCAN, half a hole": 531.38, "LAK, whole hole": 531.53}, "standard_deviation": {"r²SCAN, whole hole": 0.5, "r²SCAN, half a hole": 0.57, "LAK, whole hole": 0.5}, "mean_by_the_atom's_neighbours,_or_for_a_hydroxyl's_H_by_its_O's": {"In3Zn (5 values)": {"r²SCAN, whole hole": 531.2, "r²SCAN, half a hole": 530.91, "LAK, whole hole": 531.14}, "InGaZn2 (5 values)": {"r²SCAN, whole hole": 531.76, "r²SCAN, half a hole": 531.53, "LAK, whole hole": 531.69}}}, "the mean energy of the most changed O within 4 Å at charge +2, in eV": {"values": 29, "how_many_of_those_are_of_a_form_that": {"lies over another that a wider search found at its site": 2, "leaves a lasting rearrangement of the film": 10, "relaxes to another structure in HSE06": 1}, "mean": {"r²SCAN, whole hole": 538.39, "r²SCAN, half a hole": 538.56, "LAK, whole hole": 538.35}, "standard_deviation": {"r²SCAN, half a hole": 0.3}, "most": {"r²SCAN, whole hole": 538.94, "r²SCAN, half a hole": 539.29, "LAK, whole hole": 538.91}, "mean_by_the_atom's_neighbours,_or_for_a_hydroxyl's_H_by_its_O's": {"In2GaZn (6 values)": {"r²SCAN, whole hole": 538.49, "r²SCAN, half a hole": 538.7, "LAK, whole hole": 538.46}, "In2Zn2 (5 values)": {"r²SCAN, whole hole": 538.3, "r²SCAN, half a hole": 538.41, "LAK, whole hole": 538.24}, "In3 (3 values)": {"r²SCAN, whole hole": 538.16, "r²SCAN, half a hole": 538.18}, "InGaZn (3 values)": {"r²SCAN, whole hole": 538.37, "r²SCAN, half a hole": 538.58, "LAK, whole hole": 538.32}}}, "the mean energy of the most changed O within 4 Å at charge 0, in eV": {"values": 24, "how_many_of_those_are_of_a_form_that": {"is shallow in r²SCAN, and may ionise in a larger cell": 8, "leaves a lasting rearrangement of the film": 6}, "mean": {"r²SCAN, whole hole": 538.48, "r²SCAN, half a hole": 538.6, "LAK, whole hole": 538.45}, "standard_deviation": {"r²SCAN, whole hole": 0.2, "r²SCAN, half a hole": 0.27, "LAK, whole hole": 0.21}, "most": {"r²SCAN, whole hole": 539.02, "r²SCAN, half a hole": 539.25, "LAK, whole hole": 538.98}, "mean_by_the_atom's_neighbours,_or_for_a_hydroxyl's_H_by_its_O's": {"In3Zn (5 values)": {"r²SCAN, whole hole": 538.45, "r²SCAN, half a hole": 538.49, "LAK, whole hole": 538.44}, "InGaZn2 (5 values)": {"r²SCAN, whole hole": 538.51, "r²SCAN, half a hole": 538.7, "LAK, whole hole": 538.46}}}}